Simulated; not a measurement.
{"formula": "NbNiPt5", "space_group": "P4/mmm", "property": "magnetic ordering temperature, exchange couplings and magnons", "method": {"name": "r²SCAN linear response, with a classical Monte Carlo", "program": "The DFT code and UppASD 6.0.2"}, "notes": ["The spins are turned slightly, with all the electrons free to relax, and the energy is mapped on E = −Σ J e·e over pairs of unit vectors, so a positive J favours parallel spins.", "The Curie–Weiss temperature is much rougher than an ordering temperature, and can have the wrong sign where couplings compete.", "A coupling's neighbours are the number of such pairs that an atom of its first site has, on average.", "An element's sites are numbered as they come in the structure.", "The values leave out spin–orbit coupling.", "The remaining notes are on the crystal's structure and ground state.", "r²SCAN can give a metal moments that are too large, or that the real one lacks, and can choose the wrong order."], "caution": "Some of these results are doubtful; see the notes after them.", "structure": {"cell": {"a": 3.959, "c": 6.947}, "sites": [["Nb", "1a", 0, 0, 0], ["Ni", "1d", 0.5, 0.5, 0.5], ["Pt", "1c", 0.5, 0.5, 0], ["Pt", "4i", 0, 0.5, 0.2792]], "relaxed_in": "r²SCAN", "starting_structure": "a calculated one from the Alexandria database"}, "values": {"curie_temperature_K": 195, "mean_field_temperature_K": 289, "curie_weiss_temperature_K": 289, "model_keeps_the_order": true, "magnon_bandwidth_meV": 163, "mean_spins_with_what_they_induce_μB": {"Ni": 1.82}, "chief_couplings": [{"pair": "Ni–Ni", "distance_Å": 3.96, "neighbours": 4, "J_meV": 3.6}, {"pair": "Ni–Ni", "distance_Å": 5.6, "neighbours": 4, "J_meV": 11.9}, {"pair": "Ni–Ni", "distance_Å": 8.0, "neighbours": 8, "J_meV": 3.2}, {"pair": "Ni–Ni", "distance_Å": 8.85, "neighbours": 8, "J_meV": 0.7}, {"pair": "Ni–Ni", "distance_Å": 8.92, "neighbours": 8, "J_meV": 0.7}, {"pair": "Ni–Ni", "distance_Å": 10.53, "neighbours": 8, "J_meV": -3.0}, {"pair": "Ni–Ni", "distance_Å": 13.89, "neighbours": 2, "J_meV": -1.3}]}, "ground_state": {"method": "r²SCAN", "program": "dft", "energy_above_hull_meV_per_atom": 50, "magnetic_order": "ferromagnetic", "kind_of_order_is_decided_in_this_method": false}, "notes_on_the_results": {"notes": ["In this calculation it is a metal. The moment on Pt2 (0.20 μB) counts as induced, and not as a spin. Induced moments are by Hirshfeld's partitioning.", "All of one atom's couplings add up to: Ni +74.8 meV. The model fades them out between 12 and 24 Å, and each sum is of the faded ones, though the chief couplings are given whole.", "In the model this order is stable against every small turn, so no spiral, canting or other order lies lower. But the DFT code, with all the couplings that its k-mesh gives and none faded out, warned that the order is unstable. So it is doubtful that the order holds, though the model keeps it.", "The order's stiffness depends on distant couplings, which fade out of the model between 12 and 24 Å, so the Monte Carlo's figure is rough. Couplings that oppose this order cancel 37% of those that favour it. The Monte Carlo's figure is sensitive to errors in that share.", "The magnons are from linear spin-wave theory without anisotropy, and the stiffness D of ħω = Dq² is 133 meV Å², the geometric mean of three principal values that run from 98 to 250. That is an exchange stiffness A of 0.89 pJ/m. But the long waves depend too much on distant couplings for that to be given as a value. The higher magnons would be broadened by the electrons' spin flips.", "The response is on a k-mesh of 1,183 points, with a smearing of 0.1 eV.", "A metal's distant couplings converge slowly. In our test on 142 metals of up to 16 atoms, by the force theorem, a k-mesh 1.5 times as fine, with the couplings faded out by 36 Å, changed the mean-field temperature by a median 1%. It changed those stiffnesses and magnon speeds that we would give as values by a median 3%, and one in ten by over 14%, and it reversed the order's stability against small turns in 9 of the metals.", "The remaining notes are on the crystal's structure and ground state.", "The magnetic order is undecided, since the lowest states are too close to rank with confidence."]}, "run_times": {"this_property": ["r²SCAN single point (7 atoms, 128 k-points, spin-polarised, light settings): 12 s on 4 vCPUs (Intel Xeon).", "r²SCAN single point with exchange couplings (7 atoms, 1,183 k-points, spin-polarised): 9.2 min on 8 vCPUs (Intel Xeon).", "UppASD, classical Heisenberg Monte Carlo temperature scan with the model's ground state and spin waves (1 spin and 255 couplings per cell, supercells of some thousands of spins): 4.2 min on 2 vCPUs (Intel Xeon).", "Together these used 82 vCPU-minutes."]}}